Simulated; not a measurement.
{"material": "Si₀.₇₅Ge₀.₂₅/Si on Si(110)", "family": "junctions of silicon, germanium and tin", "design": {"substrate": "Si", "face": "110", "first": "Si0.75Ge0.25", "second": "Si"}, "junction": "Si₀.₇₅Ge₀.₂₅/Si on Si(110)", "substrate": "Si", "face": "110", "method": "VASP. Each layer is strained to the substrate's lattice and relaxed in r²SCAN+rVV10. Its band edges are HSE06's, plus the shift that spin–orbit coupling gives the valence edge in r²SCAN. A superlattice of the two, relaxed in r²SCAN, lines them up. An alloy's conduction edge is the centre of its lowest unfolded valley. Its valence edge comes from the centre of its cell's three top levels, split again by the standard three-band formula, with its parents' calculated splitting under this strain and the cell's own strength of spin–orbit coupling.", "check_against_measurements": {"summary": "Against 19 measured junctions on (001), the barrier for holes missed by 0.10 eV on average, which passed narrowly. Most were measured by only one laboratory each, 17 have pure silicon as one side, and only three differ in tin, by up to 10%. The four barriers for electrons all join silicon to alloys with at most 35% germanium, so those in germanium-rich or tin alloys are unchecked, as are junctions of germanium with its tin alloys, the (110) face and the gaps.", "properties": {"barrier for holes": {"bar": "met", "least_change_taken_as_resolved": "0.2 eV"}, "barrier for electrons": {"bar": "missed, with only four measured junctions against the six needed, though those were 0.05 eV off on average", "least_change_taken_as_resolved": "0.2 eV"}}}, "limits": "The atoms are at rest and the interfaces abrupt. Each layer is taken as coherent and uniform, whether or not it could be grown so. This method's gaps are mostly too small, by up to about 0.3 eV in cubic III–V compounds, 0.5 in cubic II–VI ones and 0.9 in ZnO, so it can close a narrow gap that is really open. Against the centre of the top levels in cells of 256 atoms, in r²SCAN without spin–orbit coupling, an alloy's valence edge was mostly within 0.04 eV, but up to 0.12 too low in alloys of very unlike anions, whose highest, partly localised level lay up to 0.18 above it. The small cell also mixes the valleys, so the conduction edge can lie 0.3 eV above the cell's lowest level, and is then uncertain by about 0.1.", "definition": "A barrier is the step in energy that a carrier meets in passing from the first layer into the second, as the mean of the superlattice's two interfaces. For electrons it is the second layer's conduction edge less the first's, and for holes the first layer's valence edge less the second's.", "barriers_eV": {"HSE06": {"electrons": -0.06, "holes": 0.262}, "HSE06 with spin–orbit coupling": {"electrons": -0.06, "holes": 0.276}}, "alignment_as_calculated": "of type II, with electrons in the second layer and holes in the first, whose edges lie 0.85 eV apart, though its smaller barrier is near enough to zero for the method's error to change the type", "first_layer": {"material": "Si0.75Ge0.25", "cell": "one special quasirandom structure of 32 atoms", "unstrained_a_by_Vegards_law_A": 5.486, "mean_strain_in_plane_percent": -0.98, "strain_along_growth_axis_percent": 0.31, "mean_tensile_stress_in_plane_GPa": -1.9, "mean_bond_lengths_A": {"Ge–Ge": 2.415, "Si–Ge": 2.379, "Si–Si": 2.346}, "band_gap_eV": {"HSE06": 0.936, "HSE06 with spin–orbit coupling": 0.907}, "HSE06_valleys_above_conduction_edge_eV": {"Δ": [0.09, 0.09, 0.0], "X": [0.18, 0.21, 0.06], "L": [0.98, 0.99, 0.82, 0.83], "Γ": [2.1]}, "splitting_of_top_two_valence_bands_from_its_parents_under_this_strain_eV": 0.058, "small_cells_own_highest_level_above_the_valence_edge_eV": -0.004, "structure_before_relaxing": {"cell_A": [[7.682, 0.0, 0.0], [0.0, 10.864, 0.0], [0.0, 0.0, 7.805]], "symbols": ["Si", "Si", "Si", "Ge", "Si", "Si", "Si", "Si", "Ge", "Si", "Si", "Si", "Ge", "Si", "Si", "Si", "Si", "Si", "Si", "Si", "Si", "Ge", "Ge", "Si", "Ge", "Si", "Ge", "Si", "Si", "Ge", "Si", "Si"], "positions_A": [[0.0, 0.0, 0.976], [0.0, 1.358, 2.927], [1.92, 2.716, 2.927], [1.92, 4.074, 0.976], [0.0, 0.0, 4.878], [0.0, 1.358, 6.829], [1.92, 2.716, 6.829], [1.92, 4.074, 4.878], [0.0, 5.432, 0.976], [0.0, 6.79, 2.927], [1.92, 8.148, 2.927], [1.92, 9.506, 0.976], [0.0, 5.432, 4.878], [0.0, 6.79, 6.829], [1.92, 8.148, 6.829], [1.92, 9.506, 4.878], [3.841, 0.0, 0.976], [3.841, 1.358, 2.927], [5.762, 2.716, 2.927], [5.762, 4.074, 0.976], [3.841, 0.0, 4.878], [3.841, 1.358, 6.829], [5.762, 2.716, 6.829], [5.762, 4.074, 4.878], [3.841, 5.432, 0.976], [3.841, 6.79, 2.927], [5.762, 8.148, 2.927], [5.762, 9.506, 0.976], [3.841, 5.432, 4.878], [3.841, 6.79, 6.829], [5.762, 8.148, 6.829], [5.762, 9.506, 4.878]]}, "structure_after_relaxing": {"cell_A": [[7.682, 0.0, 0.0], [0.0, 10.864, 0.0], [0.0, 0.0, 7.782]], "symbols": ["Si", "Si", "Si", "Ge", "Si", "Si", "Si", "Si", "Ge", "Si", "Si", "Si", "Ge", "Si", "Si", "Si", "Si", "Si", "Si", "Si", "Si", "Ge", "Ge", "Si", "Ge", "Si", "Ge", "Si", "Si", "Ge", "Si", "Si"], "positions_A": [[0.008, 0.01, 0.976], [-0.003, 1.342, 2.925], [1.92, 2.678, 2.946], [1.912, 4.02, 0.976], [0.003, 0.006, 4.86], [0.022, 1.331, 6.802], [1.9, 2.704, 6.78], [1.935, 4.045, 4.859], [-0.018, 5.465, 0.977], [0.024, 6.815, 2.923], [1.92, 8.163, 2.923], [1.918, 9.501, 0.983], [0.006, 5.444, 4.86], [-0.002, 6.831, 6.805], [1.902, 8.186, 6.807], [1.914, 9.506, 4.855], [3.835, -0.015, 0.996], [3.845, 1.337, 2.922], [5.763, 2.7, 2.922], [5.768, 4.052, 1.004], [3.839, -0.021, 4.841], [3.817, 1.322, 6.806], [5.782, 2.73, 6.806], [5.745, 4.071, 4.832], [3.857, 5.437, 0.999], [3.817, 6.795, 2.946], [5.762, 8.168, 2.926], [5.765, 9.527, 0.957], [3.834, 5.415, 4.839], [3.844, 6.809, 6.78], [5.781, 8.193, 6.804], [5.769, 9.531, 4.882]]}}, "second_layer": {"material": "Si", "cell": "four atoms", "unstrained_a_by_Vegards_law_A": 5.432, "mean_strain_in_plane_percent": 0.0, "strain_along_growth_axis_percent": -0.0, "mean_tensile_stress_in_plane_GPa": 0.0, "mean_bond_lengths_A": {"Si–Si": 2.352}, "band_gap_eV": {"HSE06": 1.138, "HSE06 with spin–orbit coupling": 1.123}, "HSE06_valleys_above_conduction_edge_eV": {"Δ": [-0.0, -0.0, 0.0], "X": [0.15, 0.15, 0.15], "L": [1.1, 1.1, 1.1, 1.1], "Γ": [2.18]}, "r2SCAN_splitting_of_top_two_valence_bands_eV": 0.0, "structure_before_relaxing": {"cell_A": [[3.841, 0.0, 0.0], [0.0, 5.432, 0.0], [0.0, 0.0, 3.841]], "symbols": ["Si", "Si", "Si", "Si"], "positions_A": [[0.0, 0.0, 0.96], [0.0, 1.358, 2.881], [1.92, 2.716, 2.881], [1.92, 4.074, 0.96]]}, "structure_after_relaxing": {"cell_A": [[3.841, 0.0, 0.0], [0.0, 5.432, 0.0], [0.0, 0.0, 3.841]], "symbols": ["Si", "Si", "Si", "Si"], "positions_A": [[0.0, 0.0, 0.96], [0.0, 1.358, 2.881], [1.92, 2.716, 2.881], [1.92, 4.074, 0.96]]}}, "superlattice_before_relaxing": {"cell_A": [[7.682, 0.0, 0.0], [0.0, 10.864, 0.0], [0.0, 0.0, 30.929]], "symbols": ["Si", "Si", "Si", "Ge", "Si", "Si", "Si", "Si", "Ge", "Si", "Si", "Si", "Ge", "Si", "Si", "Si", "Si", "Si", "Si", "Si", "Si", "Ge", "Ge", "Si", "Ge", "Si", "Ge", "Si", "Si", "Ge", "Si", "Si", "Si", "Si", "Si", "Ge", "Si", "Si", "Si", "Si", "Ge", "Si", "Si", "Si", "Ge", "Si", "Si", "Si", "Si", "Si", "Si", "Si", "Si", "Ge", "Ge", "Si", "Ge", "Si", "Ge", "Si", "Si", "Ge", "Si", "Si", "Si", "Si", "Si", "Si", "Si", "Si", "Si", "Si", "Si", "Si", "Si", "Si", "Si", "Si", "Si", "Si", "Si", "Si", "Si", "Si", "Si", "Si", "Si", "Si", "Si", "Si", "Si", "Si", "Si", "Si", "Si", "Si", "Si", "Si", "Si", "Si", "Si", "Si", "Si", "Si", "Si", "Si", "Si", "Si", "Si", "Si", "Si", "Si", "Si", "Si", "Si", "Si", "Si", "Si", "Si", "Si", "Si", "Si", "Si", "Si", "Si", "Si", "Si", "Si"], "positions_A": [[0.008, 0.01, 0.976], [7.679, 1.342, 2.925], [1.92, 2.678, 2.946], [1.912, 4.02, 0.976], [0.003, 0.006, 4.86], [0.022, 1.331, 6.802], [1.9, 2.704, 6.78], [1.935, 4.045, 4.859], [7.664, 5.465, 0.977], [0.024, 6.815, 2.923], [1.92, 8.163, 2.923], [1.918, 9.501, 0.983], [0.006, 5.444, 4.86], [7.68, 6.831, 6.805], [1.902, 8.186, 6.807], [1.914, 9.506, 4.855], [3.835, 10.849, 0.996], [3.845, 1.337, 2.922], [5.763, 2.7, 2.922], [5.768, 4.052, 1.004], [3.839, 10.843, 4.841], [3.817, 1.322, 6.806], [5.782, 2.73, 6.806], [5.745, 4.071, 4.832], [3.857, 5.437, 0.999], [3.817, 6.795, 2.946], [5.762, 8.168, 2.926], [5.765, 9.527, 0.957], [3.834, 5.415, 4.839], [3.844, 6.809, 6.78], [5.781, 8.193, 6.804], [5.769, 9.531, 4.882], [0.008, 0.01, 8.758], [7.679, 1.342, 10.708], [1.92, 2.678, 10.728], [1.912, 4.02, 8.758], [0.003, 0.006, 12.643], [0.022, 1.331, 14.584], [1.9, 2.704, 14.563], [1.935, 4.045, 12.641], [7.664, 5.465, 8.759], [0.024, 6.815, 10.705], [1.92, 8.163, 10.705], [1.918, 9.501, 8.765], [0.006, 5.444, 12.643], [7.68, 6.831, 14.588], [1.902, 8.186, 14.589], [1.914, 9.506, 12.638], [3.835, 10.849, 8.779], [3.845, 1.337, 10.704], [5.763, 2.7, 10.705], [5.768, 4.052, 8.786], [3.839, 10.843, 12.623], [3.817, 1.322, 14.588], [5.782, 2.73, 14.588], [5.745, 4.071, 12.614], [3.857, 5.437, 8.781], [3.817, 6.795, 10.729], [5.762, 8.168, 10.708], [5.765, 9.527, 8.739], [3.834, 5.415, 12.622], [3.844, 6.809, 14.563], [5.781, 8.193, 14.586], [5.769, 9.531, 12.664], [0.0, 0.0, 16.525], [0.0, 1.358, 18.446], [1.92, 2.716, 18.446], [1.92, 4.074, 16.525], [0.0, 0.0, 20.366], [0.0, 1.358, 22.287], [1.92, 2.716, 22.287], [1.92, 4.074, 20.366], [0.0, 0.0, 24.207], [0.0, 1.358, 26.128], [1.92, 2.716, 26.128], [1.92, 4.074, 24.207], [0.0, 0.0, 28.048], [0.0, 1.358, 29.969], [1.92, 2.716, 29.969], [1.92, 4.074, 28.048], [0.0, 5.432, 16.525], [0.0, 6.79, 18.446], [1.92, 8.148, 18.446], [1.92, 9.506, 16.525], [0.0, 5.432, 20.366], [0.0, 6.79, 22.287], [1.92, 8.148, 22.287], [1.92, 9.506, 20.366], [0.0, 5.432, 24.207], [0.0, 6.79, 26.128], [1.92, 8.148, 26.128], [1.92, 9.506, 24.207], [0.0, 5.432, 28.048], [0.0, 6.79, 29.969], [1.92, 8.148, 29.969], [1.92, 9.506, 28.048], [3.841, 0.0, 16.525], [3.841, 1.358, 18.446], [5.762, 2.716, 18.446], [5.762, 4.074, 16.525], [3.841, 0.0, 20.366], [3.841, 1.358, 22.287], [5.762, 2.716, 22.287], [5.762, 4.074, 20.366], [3.841, 0.0, 24.207], [3.841, 1.358, 26.128], [5.762, 2.716, 26.128], [5.762, 4.074, 24.207], [3.841, 0.0, 28.048], [3.841, 1.358, 29.969], [5.762, 2.716, 29.969], [5.762, 4.074, 28.048], [3.841, 5.432, 16.525], [3.841, 6.79, 18.446], [5.762, 8.148, 18.446], [5.762, 9.506, 16.525], [3.841, 5.432, 20.366], [3.841, 6.79, 22.287], [5.762, 8.148, 22.287], [5.762, 9.506, 20.366], [3.841, 5.432, 24.207], [3.841, 6.79, 26.128], [5.762, 8.148, 26.128], [5.762, 9.506, 24.207], [3.841, 5.432, 28.048], [3.841, 6.79, 29.969], [5.762, 8.148, 29.969], [5.762, 9.506, 28.048]]}, "superlattice_after_relaxing": {"cell_A": [[7.682, 0.0, 0.0], [0.0, 10.864, 0.0], [0.0, 0.0, 30.929]], "symbols": ["Si", "Si", "Si", "Ge", "Si", "Si", "Si", "Si", "Ge", "Si", "Si", "Si", "Ge", "Si", "Si", "Si", "Si", "Si", "Si", "Si", "Si", "Ge", "Ge", "Si", "Ge", "Si", "Ge", "Si", "Si", "Ge", "Si", "Si", "Si", "Si", "Si", "Ge", "Si", "Si", "Si", "Si", "Ge", "Si", "Si", "Si", "Ge", "Si", "Si", "Si", "Si", "Si", "Si", "Si", "Si", "Ge", "Ge", "Si", "Ge", "Si", "Ge", "Si", "Si", "Ge", "Si", "Si", "Si", "Si", "Si", "Si", "Si", "Si", "Si", "Si", "Si", "Si", "Si", "Si", "Si", "Si", "Si", "Si", "Si", "Si", "Si", "Si", "Si", "Si", "Si", "Si", "Si", "Si", "Si", "Si", "Si", "Si", "Si", "Si", "Si", "Si", "Si", "Si", "Si", "Si", "Si", "Si", "Si", "Si", "Si", "Si", "Si", "Si", "Si", "Si", "Si", "Si", "Si", "Si", "Si", "Si", "Si", "Si", "Si", "Si", "Si", "Si", "Si", "Si", "Si", "Si"], "positions_A": [[0.004, 0.005, 0.982], [7.678, 1.341, 2.928], [1.923, 2.676, 2.95], [1.922, 4.015, 0.978], [0.004, 0.005, 4.862], [0.022, 1.329, 6.802], [1.899, 2.704, 6.783], [1.935, 4.044, 4.861], [7.66, 5.445, 0.967], [0.023, 6.812, 2.908], [1.923, 8.163, 2.917], [1.924, 9.507, 0.981], [0.006, 5.447, 4.855], [7.679, 6.829, 6.806], [1.9, 8.185, 6.806], [1.912, 9.501, 4.854], [3.837, 10.873, 0.97], [3.845, 1.333, 2.92], [5.76, 2.699, 2.919], [5.76, 4.027, 0.982], [3.838, 10.837, 4.836], [3.816, 1.319, 6.802], [5.783, 2.73, 6.801], [5.745, 4.072, 4.826], [3.863, 5.448, 0.973], [3.818, 6.79, 2.939], [5.759, 8.169, 2.924], [5.759, 9.527, 0.953], [3.833, 5.414, 4.835], [3.844, 6.807, 6.779], [5.782, 8.192, 6.805], [5.771, 9.528, 4.882], [0.008, 0.009, 8.757], [7.678, 1.336, 10.708], [1.919, 2.671, 10.734], [1.912, 4.017, 8.765], [0.006, 0.009, 12.649], [0.026, 1.346, 14.583], [1.9, 2.738, 14.595], [1.936, 4.04, 12.645], [7.663, 5.465, 8.764], [0.023, 6.818, 10.712], [1.919, 8.166, 10.704], [1.917, 9.5, 8.762], [0.007, 5.441, 12.647], [7.683, 6.808, 14.613], [1.901, 8.174, 14.583], [1.913, 9.503, 12.639], [3.834, 10.847, 8.776], [3.845, 1.33, 10.705], [5.762, 2.695, 10.701], [5.768, 4.049, 8.785], [3.836, 10.845, 12.631], [3.812, 1.333, 14.594], [5.782, 2.74, 14.583], [5.744, 4.07, 12.605], [3.857, 5.437, 8.786], [3.816, 6.799, 10.734], [5.762, 8.174, 10.716], [5.765, 9.526, 8.74], [3.832, 5.413, 12.623], [3.841, 6.784, 14.585], [5.781, 8.172, 14.595], [5.769, 9.529, 12.681], [0.004, 0.006, 16.519], [0.001, 1.359, 18.443], [1.918, 2.716, 18.442], [1.912, 4.079, 16.525], [-0.0, 0.001, 20.364], [0.0, 1.358, 22.286], [1.921, 2.716, 22.284], [1.922, 4.074, 20.364], [0.0, 0.002, 24.209], [0.001, 1.364, 26.129], [1.921, 2.722, 26.123], [1.921, 4.076, 24.201], [-0.002, -0.003, 28.043], [-0.003, 1.342, 29.97], [1.92, 2.682, 29.936], [1.92, 4.078, 28.046], [0.003, 5.453, 16.535], [0.001, 6.794, 18.46], [1.918, 8.148, 18.45], [1.914, 9.5, 16.527], [-0.0, 5.429, 20.371], [0.0, 6.792, 22.286], [1.921, 8.151, 22.287], [1.922, 9.511, 20.367], [0.001, 5.433, 24.203], [0.001, 6.788, 26.121], [1.921, 8.146, 26.129], [1.921, 9.507, 24.21], [-0.001, 5.435, 28.043], [-0.003, 6.814, 29.943], [1.921, 8.161, 29.974], [1.921, 9.51, 28.047], [3.838, -0.025, 16.552], [3.841, 1.361, 18.448], [5.764, 2.717, 18.449], [5.769, 4.098, 16.548], [3.842, 0.005, 20.37], [3.841, 1.359, 22.291], [5.762, 2.716, 22.291], [5.761, 4.073, 20.371], [3.841, 0.002, 24.21], [3.841, 1.364, 26.128], [5.762, 2.721, 26.132], [5.762, 4.076, 24.209], [3.844, -0.003, 28.04], [3.844, 1.346, 29.963], [5.762, 2.705, 29.973], [5.762, 4.076, 28.057], [3.837, 5.423, 16.548], [3.84, 6.794, 18.453], [5.764, 8.148, 18.448], [5.769, 9.507, 16.528], [3.842, 5.433, 20.369], [3.841, 6.792, 22.287], [5.762, 8.15, 22.285], [5.761, 9.509, 20.365], [3.841, 5.432, 24.204], [3.841, 6.787, 26.123], [5.762, 8.143, 26.12], [5.762, 9.507, 24.205], [3.842, 5.435, 28.047], [3.845, 6.815, 29.947], [5.762, 8.169, 29.959], [5.762, 9.508, 28.031]]}, "run_times": ["r²SCAN+rVV10 relaxation of a strained layer in VASP, 2 runs (4 to 32 atoms): 40 to 1,089 s each on 16 vCPUs (AMD EPYC, Intel Xeon).", "r²SCAN and HSE06 levels of a strained layer in VASP, 2 runs (4 to 32 atoms): 31 to 1,033 s each on 16 vCPUs (AMD EPYC, Intel Xeon).", "r²SCAN levels of a strained layer, without and with spin–orbit coupling, in VASP, 2 runs (4 to 32 atoms): 21 to 288 s each on 16 vCPUs (AMD EPYC, Intel Xeon).", "r²SCAN relaxation of the superlattice in VASP (128 atoms): 756 s on 60 vCPUs (Intel Xeon)."]}